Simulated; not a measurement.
{"formula": "BaHgSe2", "space_group": "Pmc2_1", "property": "point defect", "of": {"defect": "Li on Hg's site", "site": ["Hg", "2b", 0.5, 0.1433, 0.5066]}, "method": {"name": "r²SCAN+rVV10 supercell at one k-point, searched from several starting structures in PBEsol, corrected for its size, and set against HSE06's band edges", "program": "VASP 6.6.1, with our DFT code for the band edges and the permittivity, and pydefect 0.10.1 for the correction", "known_error": "Twenty-four acceptors' levels were 0.26 eV from measured ones on average, and mostly too deep, and localised holes were up to 0.8 eV too deep; formation energies were 0.5 eV off for Schottky and Frenkel pairs, nearly all in halides, and a like calculation of neutral oxygen vacancies was 0.8 eV off."}, "notes": ["Charges from +1 to −1 were calculated, in a supercell of 64 atoms whose images lie 11.6 Å apart. There, at one mean-value k-point, away from Γ, VASP relaxed eleven defect structures with PBEsol, and then, with r²SCAN+rVV10, the best at each charge that the defect held. A relaxation stops, often at its first step in the second functional, once it is predicted to gain under 4 meV more in the first or 8 meV in the second, and that gain is counted. One that runs out of steps may have up to 50 meV left. The size correction (after Kumagai and Oba) uses a static permittivity of 13.6 to 16.4 by axis. Of two sites it is on the one that is lowest at a charge of −1, by 0.14 eV in PBEsol. Its other charges were started only there, and on another site its levels may differ.", "The remaining notes are on the crystal's structure and ground state.", "Without spin–orbit coupling, a narrow gap in r²SCAN+rVV10 of a compound of Sb, Te, Hg or Tl can be too wide as well as too narrow."], "caution": "Some of these results are doubtful; see the notes after them.", "values": {"host_band_gap_eV": 1.56, "stable_charges": [1, 0, -1], "transition_levels": [{"charges": "+1/0", "above_valence_band_eV": 0.36, "below_conduction_band_eV": 1.21}, {"charges": "0/-1", "above_valence_band_eV": 0.45, "below_conduction_band_eV": 1.11, "kind": "hole localised at the defect"}], "formation_energy_with_fermi_level_at_valence_band_top_eV": {"+1": 0.4, "0": 0.76, "-1": 1.21}, "formation_energy_with_fermi_level_in_mid_gap_eV": 0.43, "growth_for_these_energies": {"favours_the_defect": "most", "chemical_potentials_from_elements_at_0_K_eV": {"Li": -2.04, "Hg": -0.45}, "in_equilibrium_with": ["solid Ba₂HgSe₃ (structure by analogy)", "solid Li₂Se from the Materials Project", "solid Ba₂HgSe₅ (structure by analogy)"]}, "unpaired_electrons": {"+1": 0, "0": 1, "-1": 0}, "capture_of_a_carrier": {"charge_before": 0, "captures": "electron", "zero_phonon_line_eV": 1.11, "relaxation_energy_eV": 0.4, "mean_phonon_energy_meV": 17, "huang_rhys_factor": 23.0, "classical_barrier_to_nonradiative_capture_eV": 0.32, "emission_peak_if_radiative_eV": 0.71, "emission_width_at_300_K_eV": 0.35}}, "structure": {"cell": {"a": 4.374, "b": 14.906, "c": 7.608}, "sites": [["Ba", "2a", 0, 0.1012, 0], ["Ba", "2a", 0, 0.3916, 0.3201], ["Hg", "2b", 0.5, 0.1433, 0.5066], ["Hg", "2b", 0.5, 0.3515, 0.8395], ["Se", "2a", 0, 0.2263, 0.621], ["Se", "2b", 0.5, 0.0164, 0.2755], ["Se", "2b", 0.5, 0.2603, 0.1116], ["Se", "2b", 0.5, 0.4701, 0.6113]], "relaxed_in": "r²SCAN+rVV10", "starting_structure": "a measured one from the Crystallography Open Database"}, "ground_state": {"method": "r²SCAN+rVV10", "program": "our DFT code", "energy_above_hull_meV_per_atom": 0, "magnetic_order": "none"}, "notes_on_the_results": {"notes": ["Aligned by the mean electrostatic potential, HSE06's valence-band top lies 0.25 eV below r²SCAN+rVV10's, and its conduction-band bottom 0.16 eV above r²SCAN+rVV10's, whose gap is 1.15 eV with the supercell's settings. These values leave out spin–orbit coupling, which narrows the ground state's gap by 0.08 eV. Unless it is said below, a deep level stays put while those edges move, so its depth changes by that edge's shift.", "At the level (0/−1) the hole is localised on a pair of Se that were 3.93 Å apart. Its energy is taken from the orbital that it empties, in the distorted cell with that orbital filled, since r²SCAN would spread it out, and moves with the valence-band top from r²SCAN to HSE06.", "At a charge of −1, it has 4 Se at 2.54 to 3.00 Å, where Hg had 4 Se at 2.58 to 3.14 Å. At a charge of +1, it has 4 Se at 2.52 to 2.69 Å, where Hg had 4 Se at 2.58 to 3.14 Å, and lies 0.5 Å off the site, and 2 Se atoms have moved 0.7 to 0.8 Å towards the defect's site, and two Se have formed a bond of 2.44 Å. At a charge of 0 the defect has the localised hole. It is shared by two Se, which close from 3.93 to 3.66 Å and hold 38% and 23% of its orbital.", "At a charge of 0 the defect can capture an electron from the conduction-band bottom, which frees 1.11 eV. The atoms then move, by 5.9 amu^½ Å in mass-weighted distance, and give 0.40 eV to phonons, so the emission peaks at 0.71 eV. Of that relaxation, 0.11 eV is the correction for the cell's size, mostly for the ions' polarisation beyond it. The motion and its forces are only those within the cell. By the forces that set off that motion, the phonons' mean energy is 17 meV, and so the Huang–Rhys factor is 23. That makes the band 0.20 eV wide at half its height in the cold, and 0.35 eV at 300 K. The two states' parabolas cross 0.32 eV up, which is the classical barrier to capture without light. Any error in HSE06's gap passes into these energies. Stiff modes rule the phonons' mean energy, so the Huang–Rhys factor is a lower bound. In our tests in GaN, this method's emission peaks were 0.15 to 0.9 eV too low.", "With the Fermi level less than 0.35 eV below the conduction-band bottom its energy is below zero, so it would form until it had pushed the Fermi level back.", "The charge 0 is stable by only 0.05 eV, which is within this method's error, so it may not be stable at all. This Li has no valence electron left to give once the defect's charge is −1, so at +1 the further holes are on the host's atoms. Only the nearest neighbours are listed, so longer bonds may be left out."]}, "run_times": {"this_property": ["Our DFT code, r²SCAN single point, 2 runs (16 atoms): 19 s (24 k-points) and 53 s (80 k-points) on 4 vCPUs (AMD EPYC).", "Our DFT code, r²SCAN single point with band energies (16 atoms, 24 k-points, bands at 44 k-points): 22 s on 16 vCPUs (Intel Xeon).", "Our DFT code, r²SCAN single point with band energies, 2 runs (16 atoms, 24 k-points): 22 s (bands at 7 k-points) and 26 s (bands at 8 k-points) on 4 vCPUs (AMD EPYC).", "Our DFT code, HSE06 single point with band energies (16 atoms, 30 k-points, bands at 2 k-points): 3.6 min on 32 vCPUs (Intel Xeon).", "Our DFT code, r²SCAN single point with band energies (16 atoms, 40 k-points, bands at 4 k-points): 28 s on 4 vCPUs (AMD EPYC).", "Our DFT code, r²SCAN DFPT Γ-point phonons, permittivity and Born charges with their ground state (16 atoms, 60 k-points, 180-point k-mesh for the density and further k-points of its own for the field's response): 4.5 min on 16 vCPUs (AMD EPYC).", "pydefect, finite-size charge corrections, 14 runs: 2 to 3 s each on 4 vCPUs (AMD EPYC), summing to 32 s.", "Its runs, timed or not, include those on the perfect crystal, and any on an element, but not those behind its hull of competing phases."]}}